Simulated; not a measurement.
{"formula": "TiIrPd", "space_group": "Cmcm", "property": "orbital make-up of the electronic states", "method": {"name": "r²SCAN, with Löwdin's projections of the states", "program": "our DFT code", "known_error": "In our tests on 61 crystals, our DFT code and VASP agreed within 0.05 eV on a centre and 1 point on a share nine times in ten, but another choice of orbitals often changes a share by 10 to 60% of itself, and typically moves a centre by 0.1 eV, or by 0.3 for an early metal's d and 0.7 for a metal's p."}, "notes": ["Our DFT code projects the states on free atoms' orbitals, made orthogonal by Löwdin's method, and our own script averages over energy, so counts and shares are approximate.", "A shell's centre is the mean energy of the middle 80% of its filled states, over all its element's atoms, and its marks are the means around their 10% and 90% points. Its count includes its share of the bonds, so a formally empty shell has one too.", "Energies are from the Fermi level, and states are counted down to −12 eV, or −17 for Ti 3d. A shell may have gaps between its marks, so its centre is a mean and needn't be a level. Weight in a distant band can pull a mark far out, and the centre too.", "Densities of states are of both spins, and are converged to about 5%, except beside narrow peaks and in dips. Those at the Fermi level are averaged over about 0.1 eV, so beside a steep edge they take in its tail.", "The rest of the states lies in shells that aren't named, such as most elements' outer s, or in no orbital, as between the atoms. Most metals' empty p shells aren't projected on, so their neighbours' counts and shares take in part of that weight.", "These states are calculated without spin–orbit coupling, which would split Ir 5d."], "structure": {"cell": {"a": 3.642, "b": 12.297, "c": 3.94}, "sites": [["Ti", "4c", 0, 0.0898, 0.25], ["Ir", "4c", 0, 0.4196, 0.25], ["Pd", "4c", 0, 0.7452, 0.25]], "relaxed_in": "r²SCAN", "starting_structure": "a calculated one from the Alexandria database"}, "values": {"filled_shells": {"Ti 3d": {"electrons_per_atom": 2.8, "centre_eV": -2.67, "lower_mark_eV": -5.3, "upper_mark_eV": -0.5}, "Ir 5d": {"electrons_per_atom": 8.0, "centre_eV": -3.15, "lower_mark_eV": -5.2, "upper_mark_eV": -1.0}, "Pd 4d": {"electrons_per_atom": 9.2, "centre_eV": -3.57, "lower_mark_eV": -5.4, "upper_mark_eV": -1.5}}, "states_at_the_fermi_level_per_eV_per_atom": 0.66, "mean_states_per_eV_per_atom_in_ranges_from_the_fermi_level": {"−1.5 to 0 eV": 0.81, "−0.3 to 0 eV": 0.64, "0 to 0.3 eV": 0.61, "0 to 1.5 eV": 0.85}, "shares_at_the_fermi_level_percent": {"Ti 3d": 38, "Ir 5d": 28, "Pd 4d": 14, "the rest": 19}, "states_at_the_fermi_level_per_eV_per_atom_of_its_element": {"Ti 3d": 0.76, "Ir 5d": 0.56, "Pd 4d": 0.28}}, "ground_state": {"method": "r²SCAN", "program": "our DFT code", "energy_above_hull_meV_per_atom": 104, "magnetic_order": "none"}, "notes_on_the_results": {"notes": ["Within 1.5 eV of the Fermi level the density of states, per eV and atom and averaged over about 0.1 eV, is highest (1.27) at +0.90 eV. Within 1.5 eV of the Fermi level it is lowest (0.52) at −0.40 eV."]}, "run_times": {"this_property": ["Our DFT code, r²SCAN single point with density of states (6 atoms, 900 k-points, 6,137-point k-mesh for the density of states): 19 s on 16 vCPUs (AMD EPYC)."]}}